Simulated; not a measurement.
{"formula": "Nb4Rh5Ir", "space_group": "P-1", "property": "orbital make-up of the electronic states", "method": {"name": "r²SCAN, with Löwdin's projections of the states", "program": "our DFT code", "known_error": "In our tests on 61 crystals, our DFT code and VASP agreed within 0.05 eV on a centre and 1 point on a share nine times in ten, but another choice of orbitals often changes a share by 10 to 60% of itself, and typically moves a centre by 0.1 eV, or by 0.3 for an early metal's d and 0.7 for a metal's p."}, "notes": ["Our DFT code projects the states on free atoms' orbitals, made orthogonal by Löwdin's method, and our own script averages over energy, so counts and shares are approximate.", "A shell's centre is the mean energy of the middle 80% of its filled states, over all its element's atoms, and its marks are the means around their 10% and 90% points. Its count includes its share of the bonds, so a formally empty shell has one too.", "Energies are from the Fermi level, and states are counted down to −12 eV, or −17 for Nb 4d. A shell may have gaps between its marks, so its centre is a mean and needn't be a level. Weight in a distant band can pull a mark far out, and the centre too.", "Densities of states are of both spins, and are converged to about 5%, except beside narrow peaks and in dips. Those at the Fermi level are averaged over about 0.1 eV, so beside a steep edge they take in its tail.", "The rest of the states lies in shells that aren't named, such as most elements' outer s, or in no orbital, as between the atoms. Most metals' empty p shells aren't projected on, so their neighbours' counts and shares take in part of that weight.", "These states are calculated without spin–orbit coupling, which would split Ir 5d."], "values": {"filled_shells": {"Nb 4d": {"electrons_per_atom": 4.1, "centre_eV": -2.84, "lower_mark_eV": -5.2, "upper_mark_eV": -0.4}, "Rh 4d": {"electrons_per_atom": 8.2, "centre_eV": -3.04, "lower_mark_eV": -5.0, "upper_mark_eV": -1.1}, "Ir 5d": {"electrons_per_atom": 7.9, "centre_eV": -3.47, "lower_mark_eV": -5.3, "upper_mark_eV": -1.2}}, "states_at_the_fermi_level_per_eV_per_atom": 0.7, "mean_states_per_eV_per_atom_in_ranges_from_the_fermi_level": {"−1.5 to 0 eV": 0.91, "−0.3 to 0 eV": 0.83, "0 to 0.3 eV": 0.6, "0 to 1.5 eV": 0.77}, "shares_at_the_fermi_level_percent": {"Nb 4d": 48, "Rh 4d": 35, "Ir 5d": 5, "the rest": 12}, "states_at_the_fermi_level_per_eV_per_atom_of_its_element": {"Nb 4d": 0.84, "Rh 4d": 0.49, "Ir 5d": 0.37}}, "structure": {"cell": {"a": 4.778, "b": 5.537, "c": 6.318, "alpha": 76.39, "beta": 74.41, "gamma": 74.93}, "sites": [["Nb", "2i", 0.1932, 0.8136, 0.6202], ["Nb", "2i", 0.3745, 0.6173, 0.1935], ["Rh", "1a", 0, 0, 0], ["Rh", "2i", 0.2122, 0.3077, 0.5978], ["Rh", "2i", 0.3941, 0.0992, 0.2051], ["Ir", "1c", 0, 0.5, 0]], "relaxed_in": "r²SCAN", "starting_structure": "a calculated one from the Alexandria database"}, "ground_state": {"method": "r²SCAN", "program": "our DFT code", "energy_above_hull_meV_per_atom": 46, "magnetic_order": "none"}, "notes_on_the_results": {"notes": ["Within 1.5 eV of the Fermi level the density of states, per eV and atom and averaged over about 0.1 eV, is highest (1.13) at −1.40 eV. Within 1.5 eV of the Fermi level it is lowest (0.55) at +0.25 eV."]}, "run_times": {"this_property": ["Our DFT code, r²SCAN single point with density of states (10 atoms, 336 k-points, 2,145-point k-mesh for the density of states): 76 s on 16 vCPUs (AMD EPYC)."]}}